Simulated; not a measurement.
{"formula": "Y2IrPt3Ga4", "space_group": "P-4m2", "property": "Mössbauer parameters", "of": {"nucleus": "193Ir"}, "method": {"name": "r²SCAN", "program": "dft", "known_error": "These runs use's own PAW data, which differ from the ground state's."}, "notes": ["Spin–orbit coupling is left out, which can move the gradients at and beside Ir and Pt. In our tests it moved some heavy elements' by next to nothing, and Bi's in Bi₂Se₃ by over half."], "structure": {"cell": {"a": 4.159, "c": 10.511}, "sites": [["Y", "2g", 0, 0.5, 0.2424], ["Ir", "1a", 0, 0, 0], ["Pt", "1b", 0.5, 0.5, 0], ["Pt", "2g", 0, 0.5, 0.6372], ["Ga", "1c", 0.5, 0.5, 0.5], ["Ga", "1d", 0, 0, 0.5], ["Ga", "2g", 0, 0.5, 0.8697]], "relaxed_in": "r²SCAN", "starting_structure": "a calculated one from the Alexandria database"}, "values": {"sites": {"Ir": {"isomer_shift_mm_per_s": -0.34, "quadrupole_splitting_mm_per_s": 1.16, "Vzz_1e21_V_per_m2": 7.5, "asymmetry": 0, "Vzz_axis": "along c"}}}, "ground_state": {"method": "r²SCAN", "program": "dft", "energy_above_hull_meV_per_atom": 5, "magnetic_order": "none"}, "notes_on_the_results": {"notes": ["The parameters are for atoms at rest. Velocities are for the γ ray of 73 keV. The splitting has the sign of eQVzz, for the ground level's tabulated quadrupole moment Q of +751 mb (Stone, IAEA, INDC(NDS)-0833, 2021).", "By Löwdin's projections in the DFT code, Ir's d orbitals hold 8.10 electrons, and dxy + dx²−y² − (dxz + dyz)/2 − dz² is −0.12, with z along the axis of Vzz. These counts move charge from anions to cations, so they compare only between sites with like neighbours, and to about 0.03 electron. A positive imbalance makes Vzz more positive, but uneven p orbitals, which aren't counted, often outweigh it.", "The isomer shift is against Ir metal, from the density at the nucleus by a straight line that is fitted to the measured shifts of 7 sites. So few sites make the known error itself unsure, and five of them are complex ions, which we calculated in salts of our own choice."]}, "run_times": {"this_property": ["r²SCAN single point with electric field gradients (10 atoms, 2,250 k-points): 5.2 min on 4 vCPUs (Intel Xeon).", "r²SCAN single point with electric field gradients on a coarser k-mesh as a check (10 atoms, 968 k-points): 1.9 min on 4 vCPUs (Intel Xeon).", "r²SCAN single point (10 atoms, 486 k-points): 44 s on 4 vCPUs (AMD EPYC).", "Together these used 31 vCPU-minutes."]}}